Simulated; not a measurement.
{"formula": "RbBa2OsO5", "space_group": "Immm", "property": "a calculation that gave no result", "of": {"calculation": "magnetocrystalline anisotropy", "settings": {"functional": "r2SCAN", "self-consistent": false}}, "method": {"name": "magnetocrystalline anisotropy, for the crystal as relaxed in r²SCAN", "program": "dft"}, "notes": ["The remaining notes are on the crystal's structure and ground state.", "With spin–orbit coupling a gap in r²SCAN is usually too narrow, so it needn't be nearer the real one than the gap without.", "The magnetic orders were compared without spin–orbit coupling, which is strong on Os, and can change which is lowest.", "r²SCAN can choose the wrong magnetic order, or give one to a crystal that really has none."], "caution": "The crystal's structure or ground state is in some doubt; see the notes after the results.", "structure": {"cell": {"a": 3.946, "b": 6.488, "c": 12.027}, "sites": [["Rb", "2a", 0, 0, 0], ["Ba", "4j", 0.5, 0, 0.2753], ["Os", "2c", 0.5, 0.5, 0], ["O", "2d", 0.5, 0, 0.5], ["O", "8l", 0, 0.2095, 0.3791]], "relaxed_in": "r²SCAN", "starting_structure": "a calculated one from the Alexandria database"}, "ground_state": {"method": "r²SCAN", "program": "dft", "energy_above_hull_meV_per_atom": 14, "magnetic_order": "antiferromagnetic"}, "notes_on_the_results": {"notes": ["The anisotropy is not settled, since second variation couldn't be solved, and self-consistent runs alone aren't made for an order of so low a symmetry. The finest k-mesh has 36 points, with a smearing of 0.05 eV.", "The remaining notes are on the crystal's structure and ground state.", "Without a U, the gap in r²SCAN of a compound with moments on an open d shell can be several times too narrow."]}, "run_times": {"this_calculation": ["r²SCAN single point with force-theorem magnetic anisotropy, stopped by an error (18 atoms, 36 k-points, spin-polarised): 35 s on 16 vCPUs (Intel Xeon).", "r²SCAN single point (18 atoms, 36 k-points, spin-polarised): 42 s on 4 vCPUs (Intel Xeon).", "pymatgen, Ewald sums of magnetic dipoles: 1 s on 4 vCPUs (AMD EPYC).", "Together these used 12 vCPU-minutes."]}}